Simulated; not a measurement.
{"formula": "YNiSiC", "space_group": "P4/nmm", "property": "Bader charges", "method": {"name": "r²SCAN, with Bader's analysis of the density", "program": "our DFT code", "known_error": "In our tests on over 100 crystals, our DFT code's and VASP's mean charges of an element differed by 0.01 e in the median, and by about 0.3 e at most, in perchlorates, where our DFT code's match a calculation with all the electrons."}, "notes": ["A Bader charge is not an oxidation state: in a salt it's usually smaller, and in an alloy it also counts how the atoms share the space.", "Our own script averages the atoms' charges, and gives any maximum of the density on a bond between two like atoms of a non-metal or metalloid to those atoms.", "Electrons between the atoms, as in an electride, count as an atom's unless the density has a maximum there."], "structure": {"origin_choice": 2, "cell": {"a": 3.647, "c": 8.647}, "sites": [["Y", "2c", 0.25, 0.25, 0.3559], ["Ni", "2a", 0.75, 0.25, 0], ["Si", "2c", 0.25, 0.25, 0.8406], ["C", "2c", 0.25, 0.25, 0.6339]], "relaxed_in": "r²SCAN", "starting_structure": "a calculated one from the Alexandria database"}, "values": {"mean_charges_e": {"Y": 1.89, "Ni": -0.47, "Si": 0.99, "C": -2.41}, "mean_basin_volumes_Å3": {"Y": 13.8, "Ni": 14.0, "Si": 11.6, "C": 18.1}}, "ground_state": {"method": "r²SCAN", "program": "our DFT code", "energy_above_hull_meV_per_atom": 63, "magnetic_order": "none"}, "run_times": {"this_property": ["Our DFT code, r²SCAN single point with Bader charges (8 atoms, 768 k-points): 30 s on 4 vCPUs (Intel Xeon)."]}}